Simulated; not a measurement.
{"formula": "La3MgO", "space_group": "Pm-3m", "property": "surface energy and work function", "of": {"face": "(1 1 0)", "termination": "half a plane of La, with LaMgO at 1.80 Å beneath it as cut"}, "method": {"name": "r²SCAN+rVV10 on a slab", "program": "dft", "known_error": "In our r²SCAN tests, work functions were 0.2 eV too low on average and up to 0.7 (37 faces of 16 crystals), and five elements' mean surface energies within 21% of measurement; compounds' are untested."}, "notes": ["The surface stress is rough: in our test on one face of a metal, it went from 0.8 to 1.9 N/m with the mesh and the thickness.", "The cut leaves half of one plane on each side, and a face that ends in a whole plane can have very different values.", "The cut breaks 16.3 La–La (3.61 Å), 16.3 La–Mg (3.61 Å) and 5.4 La–O (2.55 Å) bonds per nm², for the two new faces together.", "The slab is bare and stoichiometric. A learned potential (PET-OMat) chose its cut and starting positions, from which r²SCAN+rVV10 relaxed it. A reconstruction may have been missed, and no other thickness was tried."], "structure": {"cell": {"a": 5.1}, "sites": [["La", "3c", 0, 0.5, 0.5], ["Mg", "1a", 0, 0, 0], ["O", "1b", 0.5, 0.5, 0.5]], "relaxed_in": "r²SCAN+rVV10", "starting_structure": "a calculated one from the Alexandria database", "slab": {"atoms": 40, "thickness_A": 14.4, "surface_cell": {"a": 7.21, "b": 10.2, "gamma": 90.0}}}, "values": {"surface_energy_J_per_m2": 1.24, "work_function_eV": 2.8, "tensile_surface_stress_averaged_over_directions_N_per_m": 0.5, "outer_atoms_move_out_from_slab_middle_A": {"La": -0.1}}, "ground_state": {"method": "r²SCAN+rVV10", "program": "dft", "energy_above_hull_meV_per_atom": 0, "magnetic_order": "none"}, "notes_on_the_results": {"notes": ["Another cut of this face gives 1.18 J/m², as the mean of its two sides."]}, "run_times": {"this_property": ["The learned potential PET-OMat, first guess at the structure, which DFT may not use (5 atoms): 9 s on 4 vCPUs (AMD EPYC).", "The learned potential PET-OMat, screening and relaxations of candidate slabs, 3 runs (at most 112 atoms): from 24 s (1 face) to 1.9 min (7 faces) on 16 vCPUs, summing to 3.5 min.", "r²SCAN+rVV10 relaxation in a fixed cell (15 atoms, 64 k-points, cell with vacuum, 5 steps): 57 s on 4 vCPUs (Intel Xeon 6975P-C).", "r²SCAN+rVV10 single point, 4 runs: from 10 s (5 atoms, 1,573 k-points) to 3.5 min (15 atoms, 121 k-points, cell with vacuum) on 4 vCPUs, summing to 8.0 min.", "r²SCAN+rVV10 relaxation in a fixed cell, 4 runs (cell with vacuum): from 33 s (25 atoms, 25 k-points, 4 steps) to 1.7 min (40 atoms, 20 k-points, 6 steps) on 16 vCPUs (AMD EPYC), summing to 4.0 min.", "r²SCAN+rVV10 single point, 4 runs (cell with vacuum): from 30 s (25 atoms, 64 k-points) to 1.7 min (50 atoms, 40 k-points) on 16 vCPUs (AMD EPYC), summing to 4.5 min.", "r²SCAN+rVV10 single point, 2 runs (5 atoms): 34 s (1,472 k-points) and 37 s (1,584 k-points) on 4 vCPUs (AMD EPYC).", "Together these used 3.9 vCPU-hours.", "These runs were for 5 cuts of its faces together."]}}